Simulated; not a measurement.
{"property": "hyperfine couplings of a paramagnetic defect, as ESR and ENDOR would see them", "host": "diamond", "formula": "C", "defect": "Zr on a site of C", "symbol": "Zr_C", "charge": 1, "spin_S": "1/2", "method": "Every coupling is calculated by DFT, and not measured, in the plane-wave PAW program VASP 6.6.1 (a patched build), with the tensors as in Szász, Hornos, Marsman and Gali (Phys. Rev. B 88, 075202). Each is under its method's name: the screened hybrid HSE06; DD-PBE0, an unscreened hybrid with a share of 1/ε∞ = 0.173 of exact exchange (with ε∞ from r²SCAN in our DFT code); the meta-GGA r²SCAN; or the GGA PBEsol. With less exact exchange a trapped carrier tends to spread further. The cell has 216 sites, on r²SCAN's lattice from our DFT code, with the Γ point alone, a cutoff of 400 eV and the PAW files C and Zr_sv_GW. The starting structure and the spin came from an earlier search over sites, shapes and spins, in r²SCAN and HSE06 in our DFT code. HSE06 relaxed it at that spin, aiming at forces under 0.05 eV/Å. Each method was then made self-consistent at that one structure and spin, from HSE06's orbitals. The contact term includes VASP's perturbative term for the core's polarisation at C, which VASP finds with a GGA's potential in every method. It leaves out the frozen core's polarisation at Zr. The calculation is scalar-relativistic, with no spin–orbit coupling, and so has no g shift and no orbital term. It has no vibrations either. Nuclear spins, moments and abundances are from EasySpin's table, after Stone (IAEA INDC(NDS)-0658 and 0650).", "lab_check": "For nuclei other than transition-metal guests' own, the method passed its check against 73 measured couplings of 45 centres: HSE06's median error in a coupling's size was 7%, with 65 within 30%. DD-PBE0's was 7%, r²SCAN's 10% and PBEsol's 19%. HSE06's median error in 16 measured quadrupole couplings' sizes was 8%, and 58 of 71 centres had the point group of their source's model. Signs weren't checked, and many of the measured values were read from abstracts or from others' tables. Another 8 measured centres have no finished calculation.", "known_error": "In tests in HSE06 on a few centres, the largest coupling of the atom with the most spin changed by up to 7% in a cell twice as large (5 centres, in SiC, AlN, Si₃N₄ and HfO₂), by up to 3% with a higher cutoff and finer grids (9 centres), and by under 1% when relaxed further (10). In the first two of those tests, weaker couplings changed by up to 11% and 6%. All of those were at the Γ point. For five more centres in smaller cells of InGaZnO₄, In₂O₃ and ZnO, three of them at a mean-value point, the higher cutoff and finer grids changed none by over 4%. In narrower gaps the spin reaches further, and the errors are larger: for Se⁺ in Si, in PBEsol, 512 sites on a mesh changed the nearest Si's coupling by about 20%, and a weaker one by over a factor of two. Each PAW file was tested on a few small radicals or free ions, against all-electron X2C in PySCF in the same functional, with the coupling's operator by our own code. Each isotope below has VASP's error in a for the worst test with s-like spin, and for the worst with pure p or d spin, whose a comes from polarisation alone, where there was such a test. Those errors are percentages of the all-electron HSE06 value, and a positive one lies on the side away from zero. With p or d spin, much of r²SCAN's and PBEsol's difference from HSE06 in a is this error in the core's treatment, so b and the atoms' spins compare the functionals more fairly. The field gradients weren't tested in that way. Quadrupole couplings of B, Zn, Ga, Ge and In may be somewhat off. Searching 47 defects again, with three times the random moves, found a state that was over 0.1 eV lower at 5 of their 154 stable charges (3%), all in oxides.", "definitions": "Couplings are for H = S·A·I, with the state's whole spin S, and include the sign of the isotope's magnetic moment. The isotropic part a is the contact term. The axial part b is half of the dipolar principal value of largest size, so an axial tensor has a + 2b along its axis and a − b across it. At g = 2, 28.0 MHz splits a line by 1 mT. Vzz is the electric field gradient's principal value of largest size, and η is |Vxx − Vyy|/|Vzz|. In the methods other than HSE06, b and Vzz are from the principal values whose axes lie nearest to HSE06's. An atom's spin is the net spin, in electrons, of all the space that is nearer to it than to any other atom, so a vacancy's is shared among its neighbours. The parts by angular momentum are those within its PAW sphere, which misses much of a diffuse orbital and can take in some of a neighbour's. Places are in Å from the defect's middle. They and the axes are in the Cartesian frame of the primitive cell below. A small v is a vacancy.", "notes": ["A list of an atom's neighbours stops at twelve, so more can lie within its range of lengths.", "A small a of Zr is rough, and wasn't used in finding the point group. The couplings were calculated with VASP's fine grid doubled. "], "structure_in_HSE06": {"in_words": "One Zr lies 0.42 Å from a 4-fold site of C, with 12 C at 1.90 to 2.65 Å.", "atoms_as_element_x_y_z_spin": ["Zr 0.00 0.00 0.00 0.16", "C 1.42 0.98 -0.79 0.25", "C -0.99 -1.41 -0.79 0.25", "C -0.86 0.86 1.48 0.00", "C 1.15 -1.15 1.31 0.00"]}, "spin_on_all_atoms_by_element": {"HSE06": {"C": 0.84, "Zr": 0.16}, "DD-PBE0": {"C": 0.83, "Zr": 0.17}, "r²SCAN": {"C": 0.84, "Zr": 0.15}, "PBEsol": {"C": 0.84, "Zr": 0.16}}, "isotopes": {"⁹¹Zr": {"I": "5/2", "γ/2π_MHz/T": -3.975, "Q_barn": -0.176, "natural_abundance_percent": 11.22, "tests_on_radicals": {"with pure d spin": {"all_electron_a_in_HSE06_MHz": 241, "VASP's_error_percent": {"HSE06": 16, "r²SCAN": 58}}, "with s-like spin": {"all_electron_a_in_HSE06_MHz": -255, "VASP's_error_percent": {"HSE06": -12, "r²SCAN": -9, "PBEsol": -10}}, "VASP's_error_in_b_in_HSE06_percent": 0}}, "¹³C": {"I": "1/2", "γ/2π_MHz/T": 10.708, "natural_abundance_percent": 1.07, "tests_on_radicals": {"with s-like spin": {"all_electron_a_in_HSE06_MHz": 288, "VASP's_error_percent": {"HSE06": 1, "r²SCAN": 9, "PBEsol": 5}}, "with pure p spin": {"all_electron_a_in_HSE06_MHz": 83.2, "VASP's_error_percent": {"HSE06": 5, "r²SCAN": 40, "PBEsol": 19}}, "VASP's_error_in_b_in_HSE06_percent": 3}}}, "about_the_shells": "No symmetry was imposed on the runs. The approximate point group has those of the crystal's operations that keep the nearby atoms within 0.07 Å (0.2 Å in a flexible network, if its bonds match), and the main spins and their couplings within 15%, in HSE06 or on a mesh if one was run. Spins and tensors are averaged over it, since the supercell and its k-point often have less symmetry than the defect. Where they split like nuclei by more than that, the group found is too low. A shell is the nuclei of one element that lie about as far from the defect's middle and whose principal values match within about 5% of the largest, by symmetry or by chance. Its values are their mean, and its place, neighbours and axis are those of one of them. Only the defect's own atoms, those with the most spin and the most strongly coupled are given, and none that lies nearly as close to the defect's image in the next cell. The values are for one frozen structure, whose spin can be gathered on fewer atoms than ESR finds. A real centre that hops or tunnels between like distortions shows their average, and one on another of the host's sites may differ.", "approximate_point_group": "Cs", "shells": [{"nucleus": "⁹¹Zr", "count": 1, "role": "the defect's own", "place_Å": "0.00 0.00 0.00", "from_the_nearest_atom_with_the_most_spin_Å": 1.9, "neighbours": "12 C at 1.90 to 2.65 Å", "spin_on_each_atom": {"HSE06": 0.164, "DD-PBE0": 0.167, "r²SCAN": 0.155, "PBEsol": 0.157}, "spin_in_its_sphere_in_HSE06": {"s": 0.009, "p": 0.017, "d": 0.148, "f": 0.004}, "isotropic_a_MHz": {"PBEsol": 29.2}, "axial_b_MHz": {"HSE06": -31.4, "DD-PBE0": -29.1, "r²SCAN": -25.2, "PBEsol": -21.4}, "principal_values_in_HSE06_MHz": [72.4, 46.6, -34.7], "axis_of_b_in_HSE06": "0.71 0.71 0.00", "quadrupole_coupling_eQVzz/h_MHz": {"HSE06": 33.4, "DD-PBE0": 31.6, "r²SCAN": 27.9, "PBEsol": 25.3}, "η_in_HSE06": 0.45}, {"nucleus": "¹³C", "count": 2, "role": "the one with the most spin in HSE06", "place_Å": "-0.98 -1.41 -0.79", "neighbours": "3 C at 1.46 to 1.53 Å and 1 Zr at 1.90 Å", "spin_on_each_atom": {"HSE06": 0.254, "DD-PBE0": 0.239, "r²SCAN": 0.218, "PBEsol": 0.18}, "spin_in_its_sphere_in_HSE06": {"s": 0.011, "p": 0.172}, "isotropic_a_MHz": {"HSE06": 36.5, "DD-PBE0": 30.1, "r²SCAN": 40.9, "PBEsol": 14.8}, "core's_part_of_a_in_HSE06_MHz": -38.4, "axial_b_MHz": {"HSE06": 32.6, "DD-PBE0": 30.7, "r²SCAN": 28.7, "PBEsol": 22.9}, "principal_values_in_HSE06_MHz": [102, 4.08, 3.77], "axis_of_b_in_HSE06": "0.51 0.61 0.60"}, {"nucleus": "¹³C", "count": 2, "place_Å": "-0.72 -2.91 -2.39", "from_the_nearest_atom_with_the_most_spin_Å": 2.21, "neighbours": "4 C at 1.51 to 1.55 Å", "spin_on_each_atom": {"HSE06": 0.035, "DD-PBE0": 0.034, "r²SCAN": 0.033, "PBEsol": 0.03}, "spin_in_its_sphere_in_HSE06": {"s": 0.004, "p": 0.022}, "isotropic_a_MHz": {"HSE06": 26.3, "DD-PBE0": 24.6, "r²SCAN": 25.2, "PBEsol": 18.6}, "core's_part_of_a_in_HSE06_MHz": -4.26, "axial_b_MHz": {"HSE06": 4.62, "DD-PBE0": 4.53, "r²SCAN": 4.52, "PBEsol": 3.93}, "principal_values_in_HSE06_MHz": [35.5, 21.7, 21.6], "axis_of_b_in_HSE06": "0.46 0.64 0.61"}, {"nucleus": "¹³C", "count": 2, "place_Å": "-2.54 -1.11 -2.39", "from_the_nearest_atom_with_the_most_spin_Å": 2.25, "neighbours": "4 C at 1.51 to 1.55 Å", "spin_on_each_atom": {"HSE06": 0.014, "DD-PBE0": 0.014, "r²SCAN": 0.014, "PBEsol": 0.013}, "spin_in_its_sphere_in_HSE06": {"s": 0.002, "p": 0.009}, "isotropic_a_MHz": {"HSE06": 9.73, "DD-PBE0": 8.82, "r²SCAN": 9.16, "PBEsol": 5.96}, "core's_part_of_a_in_HSE06_MHz": -1.79, "axial_b_MHz": {"HSE06": 2.11, "DD-PBE0": 2.06, "r²SCAN": 2.05, "PBEsol": 1.77}, "principal_values_in_HSE06_MHz": [13.9, 7.81, 7.43], "axis_of_b_in_HSE06": "0.67 0.41 0.62"}, {"nucleus": "¹³C", "count": 2, "place_Å": "-1.64 -0.18 2.18", "from_the_nearest_atom_with_the_most_spin_Å": 3.28, "neighbours": "4 C at 1.48 to 1.57 Å", "spin_on_each_atom": {"HSE06": 0.006, "DD-PBE0": 0.006, "r²SCAN": 0.006, "PBEsol": 0.006}, "spin_in_its_sphere_in_HSE06": {"s": 0.002, "p": 0.003}, "isotropic_a_MHz": {"HSE06": 11.5, "DD-PBE0": 11.6, "r²SCAN": 12.1, "PBEsol": 11.8}, "core's_part_of_a_in_HSE06_MHz": -0.28, "axial_b_MHz": {"HSE06": 0.8, "DD-PBE0": 0.79, "r²SCAN": 0.76, "PBEsol": 0.7}, "principal_values_in_HSE06_MHz": [13.1, 10.8, 10.6], "axis_of_b_in_HSE06": "-0.27 -0.07 0.96"}, {"nucleus": "¹³C", "count": 2, "place_Å": "-2.55 -2.93 -0.56", "from_the_nearest_atom_with_the_most_spin_Å": 2.19, "neighbours": "4 C at 1.51 to 1.55 Å", "spin_on_each_atom": {"HSE06": 0.013, "DD-PBE0": 0.013, "r²SCAN": 0.012, "PBEsol": 0.012}, "spin_in_its_sphere_in_HSE06": {"s": 0.001, "p": 0.008}, "isotropic_a_MHz": {"HSE06": 6.37, "DD-PBE0": 5.75, "r²SCAN": 5.78, "PBEsol": 3.65}, "core's_part_of_a_in_HSE06_MHz": -1.69, "axial_b_MHz": {"HSE06": 2.11, "DD-PBE0": 2.11, "r²SCAN": 2.19, "PBEsol": 1.98}, "principal_values_in_HSE06_MHz": [10.6, 4.35, 4.17], "axis_of_b_in_HSE06": "0.69 0.68 0.25"}, {"nucleus": "¹³C", "count": 2, "place_Å": "0.19 -3.77 -3.26", "from_the_nearest_atom_with_the_most_spin_Å": 3.61, "neighbours": "4 C at 1.51 to 1.54 Å", "spin_on_each_atom": {"HSE06": 0.01, "DD-PBE0": 0.01, "r²SCAN": 0.01, "PBEsol": 0.009}, "spin_in_its_sphere_in_HSE06": {"s": 0.001, "p": 0.006}, "isotropic_a_MHz": {"HSE06": 7.35, "DD-PBE0": 7.07, "r²SCAN": 7.27, "PBEsol": 5.86}, "core's_part_of_a_in_HSE06_MHz": -1.08, "axial_b_MHz": {"HSE06": 1.41, "DD-PBE0": 1.39, "r²SCAN": 1.43, "PBEsol": 1.26}, "principal_values_in_HSE06_MHz": [10.2, 6.04, 5.84], "axis_of_b_in_HSE06": "-0.37 0.70 0.61"}, {"nucleus": "¹³C", "count": 2, "place_Å": "0.16 -2.04 -1.50", "from_the_nearest_atom_with_the_most_spin_Å": 1.49, "neighbours": "4 C at 1.49 to 1.58 Å and 1 Zr at 2.54 Å", "spin_on_each_atom": {"HSE06": 0.015, "DD-PBE0": 0.017, "r²SCAN": 0.015, "PBEsol": 0.02}, "spin_in_its_sphere_in_HSE06": {"s": -0.001, "p": 0.006}, "isotropic_a_MHz": {"HSE06": -6.23, "DD-PBE0": -5.14, "r²SCAN": -3.74, "PBEsol": -2.38}, "core's_part_of_a_in_HSE06_MHz": -1.62, "axial_b_MHz": {"HSE06": 3.04, "DD-PBE0": 3.09, "r²SCAN": 3.14, "PBEsol": 2.98}, "principal_values_in_HSE06_MHz": [-9.84, -8.7, -0.16], "axis_of_b_in_HSE06": "0.08 0.82 0.57"}], "agreement_between_methods": {"about": "Each is against HSE06. The overlap is 1 − Σ|s − s′|/Σ(|s| + |s′|) over all atoms, and is 1 where their spins are the same. The counts and the mean are over the shells above that have a principal value of 5 MHz or more in HSE06, and the mean is of the changes' sizes, in the principal value whose axis lies nearest to that of HSE06's largest.", "DD-PBE0": {"overlap_of_the_atoms'_spins": 0.97, "shells_with_the_same_sign_of_a": "8 of 8", "same_strongest_shell": true, "mean_change_in_the_largest_principal_value_percent": 6}, "r²SCAN": {"overlap_of_the_atoms'_spins": 0.91, "shells_with_the_same_sign_of_a": "8 of 8", "same_strongest_shell": true, "mean_change_in_the_largest_principal_value_percent": 10}, "PBEsol": {"overlap_of_the_atoms'_spins": 0.83, "shells_with_the_same_sign_of_a": "8 of 8", "same_strongest_shell": false, "mean_change_in_the_largest_principal_value_percent": 25}}, "host_crystal": {"space_group": "Fd-3m", "primitive_cell_Å": ["0.0000 1.7799 -1.7799", "-1.7799 -1.7799 0.0000", "0.0000 1.7799 1.7799"], "supercell_matrix": [[-3, 0, 3], [-3, 0, -3], [-3, -6, -3]], "nearest_image_Å": 10.7}, "run_times": ["a rough start in PBEsol or PBEsol+U, an HSE06 relaxation, and the couplings in HSE06 and then in the three other methods, in VASP (216 atoms): 4,610 s on 16 vCPUs (AMD EPYC)."]}